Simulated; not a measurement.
{"formula": "ScSI", "space_group": "Pmmn", "property": "an insulator's quasiparticle gap, as photoemission measures it", "method": {"name": "a repeat of G₀W₀, starting from the crystal as relaxed in r²SCAN+rVV10", "program": "VASP 6.6.1", "settings": {"start": "r²SCAN"}, "as_run": ["G₀W₀ was repeated only on a coarser k-mesh and with the smaller bases, with no estimate of the repeat's own error. The corrections for finer meshes and for the largest basis are our DFT code's in both results, and are unchecked."], "by_quantity": ["band gap, least direct gap: G₀W₀ from r²SCAN"], "the_first_calculation_in_general": "One step of many-body perturbation theory corrects a starting functional's band edges for screened exchange and correlation. Excitons, phonons and spin–orbit coupling, which usually lower absorption edges, are left out. Started from r²SCAN it averaged 0.1 eV above 24 simple solids' measured gaps, and started from HSE06 0.3, scattering by 0.2. From r²SCAN, shallow filled d levels left gaps too narrow, by 1.4 eV in CuCl and 0.5 in ZnO, probably partly because our basis is incomplete. Our DFT code calculates the quasiparticle levels. Our own scripts extrapolate them in plane waves and k-points, interpolate the corrections onto the crystal's denser bands, and for heavy atoms may estimate spin–orbit coupling from its effect in r²SCAN."}, "caution": "Some of these results are doubtful; see the notes after them.", "values": {"band_gap_by_G₀W₀_from_r²SCAN_in_eV": 3.38, "least_direct_gap_by_G₀W₀_from_r²SCAN_in_eV": 3.48, "excess_of_the_least_direct_gap_over_the_band_gap_by_G₀W₀_from_r²SCAN_in_eV": 0.1}, "structure": {"origin_choice": 2, "cell": {"a": 3.901, "b": 5.07, "c": 8.939}, "sites": [["Sc", "2a", 0.25, 0.25, 0.1122], ["S", "2b", 0.25, 0.75, 0.0767], ["I", "2b", 0.25, 0.75, 0.6512]], "relaxed_in": "r²SCAN+rVV10", "starting_structure": "a calculated one, made by putting other elements into a structure from the Materials Project or the Crystallography Open Database and relaxing it with the learned potential PET-OMat"}, "notes_on_the_results": {"notes": ["VASP repeated G₀W₀ from r²SCAN on the ground state's structure, with its own PAW files, on 24 k-points. A band edge lies off that mesh, so the two codes are taken to differ there as they do on it. VASP also repeated the runs that extrapolate the basis, up to a cutoff of 165 eV in the screening, on a coarse mesh. The corrections for finer meshes and higher cutoffs are our DFT code's.", "Band gap by G₀W₀: 3.38 eV with VASP's runs in place of those of our DFT code, against 3.37 from our DFT code alone. The least direct gap is 3.48 eV, against 3.47.", "G₀W₀ was repeated only on a coarser k-mesh and with the smaller bases, with no estimate of the repeat's own error. The corrections for finer meshes and for the largest basis are our DFT code's in both results, and are unchecked."]}, "run_times": {"this_calculation": ["VASP, G₀W₀@r²SCAN quasiparticle energies with their ground state, 4 runs (6 atoms): from 2.5 min (4 k-points, 448 bands, 100 eV screening cutoff) to 14 min (24 k-points, 448 bands, 100 eV screening cutoff) on 16 vCPUs, summing to 24 min."]}}